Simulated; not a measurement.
{"formula": "TiW", "space_group": "P2_1/m", "property": "plasma frequency and Fermi velocity", "method": {"name": "r²SCAN", "program": "The DFT code and BoltzTraP2 26.3.1", "known_error": "In our tests on 28 metals, its plasma frequencies missed the measured ones by 13% in the median and were mostly too high, most of all in the magnets Fe and FeSn, at 1.7 and 2.6 times the measured."}, "notes": ["BoltzTraP2 interpolated the bands from 16946 irreducible k-points. The sums over the Fermi surface are at 300 K, without spin–orbit coupling. The plasma frequency is Drude's, unscreened. All electrons are taken to have one mean free path λ, which isn't calculated. Correlations that make electrons heavier are left out."], "structure": {"cell": {"a": 6.361, "b": 4.499, "c": 6.935, "beta": 102.81}, "sites": [["Ti", "2e", 0.1194, 0.25, 0.0136], ["Ti", "2e", 0.2931, 0.25, 0.6654], ["Ti", "2e", 0.6348, 0.25, 0.0147], ["W", "2e", 0.4566, 0.25, 0.3341], ["W", "2e", 0.7888, 0.25, 0.6588], ["W", "2e", 0.9601, 0.25, 0.3371]], "relaxed_in": "r²SCAN", "starting_structure": "a calculated one from the Open Quantum Materials Database"}, "values": {"plasma_frequency_eV": 4.02, "rms_fermi_velocity_1e5_m_per_s": 2.69, "resistivity_times_mean_free_path_1e-16_ohm_m2": 9.21, "lowest_plasma_frequency_eV": 3.48, "highest_plasma_frequency_eV": 4.87, "resistivity_times_mean_free_path_along_best_axis_1e-16_ohm_m2": 6.4, "resistivity_times_mean_free_path_along_worst_axis_1e-16_ohm_m2": 12.3}, "ground_state": {"method": "r²SCAN", "program": "dft", "energy_above_hull_meV_per_atom": 79, "magnetic_order": "none"}, "notes_on_the_results": {"notes": ["The plasma frequency is 4.87 eV at 2° from a, 3.56 along b and 3.48 at 2° from the normal to the ab plane, with a root mean square of 4.02. On their own k-mesh, these sums have 1.38 states per eV and atom at the Fermi level.", "The resistivity times λ is 6.40 × 10⁻¹⁶ Ω m² at 3° from a, 11.3 along b and 12.3 at 3° from the normal to the ab plane, with a harmonic mean of 9.21.", "The remaining notes are on the crystal's structure and ground state.", "Another structure of this formula, one from OQMD in space group Cmmm, lies 33 meV per atom below the crystal."]}, "run_times": {"this_property": ["r²SCAN single point with band energies, 53 runs (12 atoms, 240 k-points): from 16 s (bands at 116 k-points) to 49 s (bands at 584 k-points) on 16 vCPUs (AMD EPYC), summing to 21 min.", "BoltzTraP2, band interpolation and Boltzmann transport, 4 runs (12 atoms, 14 bands): from 4 s (116 irreducible k-points) to 25 s (2,176 irreducible k-points) on 4 vCPUs (AMD EPYC), summing to 42 s.", "BoltzTraP2, band interpolation and Boltzmann transport, 2 runs (12 atoms, 14 bands): 3.1 min (5,962 irreducible k-points) and 8.1 min (16,946 irreducible k-points) on 32 vCPUs (AMD EPYC).", "Together these used 12 vCPU-hours."]}}